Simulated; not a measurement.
{"subject": "Diffusion of one Bi adatom on Rh(110)", "series": ["Adatoms on Rh(110), in which the adatom changes", "Bi adatoms on metals' fcc (110) faces, in which the substrate's metal changes"], "substrate": "The cell has Rh₈₄ and one adatom, in 10.69 × 11.34 Å at 90°, and is 23.5 Å high. It was cut from the fcc crystal (a = 3.780 Å in PBEsol), with close-packed rows along x, and its lowest 36 atoms are held. The clean slab was relaxed in each semilocal method, also from one random shake, which found nothing lower by over 0.02 eV. No other reconstruction was tried, whatever the real face does.", "method": {"PBEsol": "Plane-wave PAW in the DFT code, with a cutoff of 420 eV (the middle of a smooth one), 3 × 3 k-points centred on Γ, Gaussian smearing of 0.15 eV extrapolated to zero, and a dipole correction. Sites and saddles were run without spin, unless a test of each found a lower magnetic state. Each site and saddle is converged to 0.03 eV/Å on DFT's own forces, and each saddle's DFT curvature along its path is negative or nearly zero, unless a doubt says otherwise. Forces had an SCF tolerance of 1e-6 eV an atom, which is looser than the default. Each energy had the default, and the program's search for lower electronic states. In a magnetic slab that search keeps the order of the slab's moments.", "r²SCAN+rVV10": "Converged in the same way at its own lattice constant (+0.2%), with a cutoff of 450 eV. Its points began at PBEsol's, and it had no search of its own for other sites or paths.", "RPBE": "Converged in the same way at its own lattice constant (+1.9%), with a cutoff of 420 eV. Its points began at PBEsol's, and it had no search of its own for other sites or paths.", "search": "The learned potential PET-MAD-S v1.6.0, corrected to this case's 21 PBEsol points, proposed the structures. From 7 unlike places it found 1 site and traced 2 paths between sites, and 2 exchanges with one surface atom, of which DFT followed the lowest if it came within about 0.6 eV of the hops. Every energy here is DFT's, but which sites a saddle joins, and the stability of each point in other directions, rest on that corrected potential.", "left_out": "The energies have no zero-point or thermal part, and no spin–orbit coupling. The cell is neutral, and the surface has no defects but those named."}, "known_errors": ["Against 87 measured barriers on flat faces, mostly of metals, r²SCAN+rVV10's median error is 26% (0.08 eV), more often too high than too low, which misses our mark of 20%. Between cases that share an adatom or a substrate and differ by over 0.1 eV, it has the right order in 169 of 186 pairs, with a mean error of 47% of the mean difference. The measurements have errors too, and those of different laboratories sometimes differ severalfold. On the 67 that all three have, the median errors are 25% in r²SCAN+rVV10, 26% in PBEsol and 19% in RPBE.", "Against 26 measured adsorption energies of metal atoms, nearly all on metals, r²SCAN+rVV10's median error is 26% (0.53 eV; always guessing the measured median gives 15%), and it binds too strongly in 21. That misses our mark of 10%.", "A harder search from other starts, begun on another potential, was made for 24 random cases of this sort. It changed none of 31 barriers by over 0.03 eV, and 2 more had a value in only one of the searches. Rearranged structures are only met by chance, and it met one over 0.1 eV below the usual search's lowest in 1 of those cases. In one its lowest site was 1.6 eV (20%) higher.", "In 15 random cases on flat metals, two more layers with a finer k-mesh and more vacuum changed barriers by a mean of 0.01 eV (2% of their mean size) and at most 0.03 eV, and adsorption energies by a mean of 0.04 eV (1% or less of their mean size) and at most 0.14 eV. In 1 case the larger cell gave no barrier. In one more the two cells' lowest sites were unlike structures, 2.8 eV apart.", "In 11 random cases on flat metals, a wider cell changed barriers by a mean of 0.01 eV (3% of their mean size) and at most 0.07 eV, and adsorption energies by a mean of 0.04 eV (1% of their mean size) and at most 0.11 eV. In one more the two cells' lowest sites were unlike structures, 1.1 eV apart."], "meanings": "An adsorption energy is from the clean slab and the free atom, and is negative where the atom binds. A barrier for hopping is the highest saddle on the lowest route that was found from the adatom's lowest site to a copy of it, less that site's energy. A structure counts as rearranged, and not as a site, if an atom of the slab has left its place, or if the adatom lies over 2 Å below where it would touch the slab from above (by covalent radii). In an exchange the adatom takes a surface atom's place, and that atom becomes the adatom. Its barrier also counts from the lowest site.", "doubts": ["Some of these results are doubtful; see the notes after them."], "energies_eV": {"barrier for hopping, in the easiest direction": {"PBEsol": 0.547, "r²SCAN+rVV10": 0.495, "RPBE": 0.47}, "barrier for hopping, in any other direction": {"PBEsol": 1.424, "r²SCAN+rVV10": 1.336, "RPBE": 1.152}, "barrier for exchange with a surface atom": {"PBEsol": 1.202, "r²SCAN+rVV10": 1.129, "RPBE": 1.022}, "adsorption energy": {"PBEsol": -5.331, "r²SCAN+rVV10": -4.879, "RPBE": -4.158}, "energy after an exchange, from the adatom's lowest site": {"PBEsol": 1.027}}, "agreement_between_methods": ["The barrier for hopping spans 0.077 eV among these 3 methods, or 15% of their mean size.", "The adsorption energy spans 1.173 eV among these 3 methods, or 24% of their mean size.", "Of the easiest hop and exchange, the easiest hop is lower in PBEsol, r²SCAN+rVV10 and RPBE.", "They agree on the sign of each energy that more than one of them gives."], "rates_per_second": {"about": "At 25, 100, 250 and 400 °C, for crossing one copy of that saddle from the site that its barrier counts from, by transition-state theory with no tunnelling or recrossing. Every method takes PBEsol's prefactors, which treat the adatom alone, on a held slab, as a quantum harmonic oscillator. The prefactors haven't been checked against measurements, and an error of 0.1 eV in a barrier changes a rate 49-fold at 25 °C and 5.6-fold at 400 °C.", "hopping, in the easiest direction": {"prefactor": "1.2e12, 1.2e12, 1.2e12, 1.2e12 (from vibrations of 1.6, 2.5 and 3.3 THz at the site, and 3.3 and 3.4 THz across the saddle)", "PBEsol": "6.7e2, 4.8e4, 6.4e6, 9.5e7", "r²SCAN+rVV10": "5.1e3, 2.4e5, 2.0e7, 2.3e8", "RPBE": "1.3e4, 5.3e5, 3.5e7, 3.6e8", "fastest_over_slowest": "20, 11, 5.5, 3.8"}, "hopping, in any other direction": {"prefactor": "1.4e12, 1.4e12, 1.4e12, 1.4e12 (from vibrations of 1.6, 2.5 and 3.3 THz at the site, and 2.4 and 4.0 THz across the saddle)", "PBEsol": "1.2e-12, 8.0e-8, 2.6e-2, 3.0e1", "r²SCAN+rVV10": "3.5e-11, 1.2e-6, 1.8e-1, 1.4e2", "RPBE": "4.6e-8, 3.8e-4, 1.1e1, 3.2e3", "fastest_over_slowest": "4.0e4, 4.7e3, 4.2e2, 1.1e2"}, "exchange with a surface atom": {"prefactor": "1.2e12, 1.2e12, 1.2e12, 1.2e12 (assumed to be that for hopping in the easiest direction, so these rates may be tenfold off or more)", "PBEsol": "5.7e-9, 6.9e-5, 3.1e0, 1.2e3", "r²SCAN+rVV10": "9.7e-8, 6.7e-4, 1.6e1, 4.2e3", "RPBE": "6.3e-6, 1.9e-2, 1.7e2, 2.6e4", "fastest_over_slowest": "1.1e3, 2.7e2, 54, 22"}}, "routes_in_PBEsol": {"barrier for hopping, in the easiest direction": "The route runs along the close-packed rows. On the corrected potential the route has 1 move, of 2.7 Å, and advances by (2.7, 0.0) Å.", "barrier for hopping, in any other direction": "The route runs across the close-packed rows. On the corrected potential the route has 1 move, of 3.8 Å, and advances by (0.0, -3.8) Å.", "barrier for exchange with a surface atom": "On the corrected potential the Rh atom that is pushed out ends 4.8 Å from where the adatom was, across the close-packed rows."}, "sites_and_saddles_in_PBEsol": {"lowest site": {"place": "a hollow of the trough", "nearest_neighbours_A": "5 Rh at 2.78", "height_over_the_clean_slab's_outermost_atom_A": 1.53, "most_displaced_atom_of_the_slab": "Rh, by 0.06 Å", "adatom's_Bader_charge_e": 0.39, "adatom's_Hirshfeld_moment_muB": 0.0, "change_in_the_work_function_eV": -0.13, "atoms_around_the_adatom_A": "Bi 0.00 0.00 0.00; Rh 0.00 0.00 -2.78; Rh -1.35 -1.92 -1.49; Rh 1.36 -1.92 -1.49; Rh -1.35 1.92 -1.49; Rh 1.36 1.92 -1.49; Rh -2.69 0.00 -2.70; Rh 2.69 0.00 -2.70"}, "saddle of the hop in the easiest direction": {"energy_over_the_lowest_site_eV": 0.547, "place": "a long bridge, in the trough", "nearest_neighbours_A": "2 Rh at 2.58, 1 Rh at 3.06, 1 Rh at 3.07", "height_over_the_clean_slab's_outermost_atom_A": 1.6, "most_displaced_atom_of_the_slab": "Rh, by 0.14 Å", "adatom's_Bader_charge_e": 0.44, "adatom's_Hirshfeld_moment_muB": 0.0, "change_in_the_work_function_eV": -0.18, "adatom's_rough_share_of_the_motion_along_the_path": 0.97, "atoms_around_the_adatom_A": "Bi 0.00 0.00 0.00; Rh 0.00 -2.03 -1.59; Rh 0.00 2.03 -1.59; Rh 1.33 0.00 -2.76; Rh -1.33 0.00 -2.76; Rh 2.69 -1.91 -1.57; Rh 2.69 1.92 -1.57; Rh -2.69 -1.91 -1.57; Rh -2.69 1.92 -1.57"}, "saddle of the hop in another direction": {"energy_over_the_lowest_site_eV": 1.424, "place": "a short bridge, on a row", "nearest_neighbours_A": "2 Rh at 2.55", "height_over_the_clean_slab's_outermost_atom_A": 2.15, "most_displaced_atom_of_the_slab": "Rh, by 0.12 Å", "adatom's_Bader_charge_e": 0.38, "adatom's_Hirshfeld_moment_muB": 0.0, "change_in_the_work_function_eV": -0.25, "adatom's_rough_share_of_the_motion_along_the_path": 0.99, "atoms_around_the_adatom_A": "Bi 0.00 0.00 0.00; Rh 1.45 0.00 -2.10; Rh -1.45 0.00 -2.10; Rh 0.00 -1.88 -3.35; Rh 0.00 1.88 -3.35; Rh -1.33 -3.77 -2.15; Rh 1.33 -3.77 -2.15; Rh -1.33 3.78 -2.15; Rh 1.33 3.78 -2.15; Rh 4.03 0.00 -2.16; Rh -4.03 0.00 -2.16"}, "saddle of the exchange": {"energy_over_the_lowest_site_eV": 1.202, "nearest_neighbours_A": "1 Rh at 2.71, 1 Rh at 2.73, 1 Rh at 2.78, 1 Rh at 2.84, 1 Rh at 3.07, 1 Rh at 3.13", "height_over_the_clean_slab's_outermost_atom_A": 0.9, "most_displaced_atom_of_the_slab": "Rh, by 2.29 Å, with its neighbours 1 Rh at 2.47, 1 Rh at 2.56, 1 Rh at 2.58, 1 Bi at 2.71, 1 Rh at 2.81 Å", "adatom's_Bader_charge_e": 0.47, "adatom's_Hirshfeld_moment_muB": 0.0, "change_in_the_work_function_eV": -0.13, "adatom's_rough_share_of_the_motion_along_the_path": 0.36, "atoms_around_the_adatom_A": "Bi 0.00 0.00 0.00; Rh 1.18 -2.42 0.23; Rh -1.25 1.14 -2.15; Rh 1.47 1.11 -2.09; Rh -2.60 -0.74 -0.88; Rh 2.83 -0.81 -0.87; Rh 0.12 3.01 -0.87; Rh -1.19 -2.59 -2.08; Rh 0.12 -0.75 -3.47; Rh 1.45 -2.63 -2.21; Rh -2.57 3.04 -0.89"}, "end of the exchange": {"energy_over_the_lowest_site_eV": 1.027, "nearest_neighbours_A": "1 Rh at 2.73, 1 Rh at 2.74, 1 Rh at 2.85, 1 Rh at 2.88, 1 Rh at 2.89, 1 Rh at 2.92, 1 Rh at 3.01, 1 Rh at 3.13", "height_over_the_clean_slab's_outermost_atom_A": 0.56, "most_displaced_atom_of_the_slab": "Rh, by 2.83 Å, with its neighbours 1 Rh at 2.49, 1 Rh at 2.51, 1 Rh at 2.55, 1 Bi at 2.73, 1 Rh at 2.75 Å", "place": "in the place of the atom that it pushed out", "adatom's_Bader_charge_e": 0.54, "adatom's_Hirshfeld_moment_muB": 0.0, "change_in_the_work_function_eV": -0.17, "atoms_around_the_adatom_A": "Bi 0.00 0.00 0.00; Rh 1.75 -1.96 0.72; Rh -2.69 -0.04 -0.54; Rh -1.25 1.85 -1.77; Rh -1.24 -1.91 -1.76; Rh 1.45 1.81 -1.72; Rh 2.88 -0.08 -0.51; Rh 1.45 -1.93 -1.81; Rh 0.11 -0.04 -3.13; Rh 0.11 3.75 -0.56; Rh 0.12 -3.79 -0.52; Rh -2.57 -0.04 -3.13; Rh 2.79 -0.04 -3.14"}}, "clean_surface": {"work_function_eV": {"PBEsol": 4.78, "r²SCAN+rVV10": 4.71, "RPBE": 4.5}, "top_layer's_d_band_centre_from_the_Fermi_level_eV": {"PBEsol": {"Rh": -1.75}}, "largest_Hirshfeld_moment_of_an_atom_muB": {"PBEsol": 0.0, "r²SCAN+rVV10": 0.97, "RPBE": 0.0}}, "free_atom": {"moment_muB": {"PBEsol": 3.0, "r²SCAN+rVV10": 3.0, "RPBE": 3.0}}, "notes_on_the_results": {"doubts": ["The clean slab is magnetic in r²SCAN+rVV10 (up to 0.97 μB on an atom), but not in PBEsol and RPBE. That magnetism may be an error of the functional, which its values then carry."]}, "run_times": ["r²SCAN+rVV10 relaxation of a bulk metal in the DFT code (1 atoms): 9 s on 8 vCPUs (AMD EPYC).", "r²SCAN+rVV10 relaxation of a clean slab (84 atoms): 2,043 s on 16 vCPUs (AMD EPYC).", "PBEsol relaxation of a bulk metal in the DFT code (1 atoms): 8 s on 8 vCPUs (AMD EPYC).", "PBEsol relaxation of a clean slab, 2 runs (84 atoms): 88 to 456 s each on 16 vCPUs (AMD EPYC).", "search for sites and paths on the learned potential PET-MAD-S v1.6.0 (85 atoms): 138 s on 8 vCPUs (AMD EPYC).", "PBEsol single points that steer the search in the DFT code, 3 runs (85 atoms): 9 to 21 s each on one H100.", "search for sites and paths on the learned potential PET-MAD-S v1.6.0, corrected to the DFT points so far, 2 runs (85 atoms): 397 to 418 s each on 8 vCPUs (AMD EPYC).", "PBEsol points that settle a minimum, and its search for lower states, in the DFT code, 2 runs (85 atoms): 34 to 35 s each on one H100.", "PBEsol points that settle a saddle, and its search for lower states, in the DFT code, 3 runs (85 atoms): 41 to 47 s each on one H100.", "PBEsol single point of a clean slab, with the search for lower states, in the DFT code (84 atoms): 378 s on 16 vCPUs (AMD EPYC).", "PBEsol states of a free atom in the DFT code (1 atoms): 13 s on 8 vCPUs (AMD EPYC).", "PBEsol single points for the adatom's vibrations in the DFT code, 3 runs (85 atoms): 21 to 33 s each on one H100.", "r²SCAN+rVV10 single point of a clean slab, with the search for lower states, in the DFT code (84 atoms): 506 s on 16 vCPUs (AMD EPYC).", "r²SCAN+rVV10 states of a free atom in the DFT code (1 atoms): 44 s on 8 vCPUs (AMD EPYC).", "r²SCAN+rVV10 points that settle a minimum, and its search for lower states, in the DFT code (85 atoms): 59 s on one H100.", "r²SCAN+rVV10 points that settle a saddle, and its search for lower states, in the DFT code, 3 runs (85 atoms): 55 to 91 s each on one H100.", "RPBE relaxation of a bulk metal in the DFT code (1 atoms): 8 s on 8 vCPUs (AMD EPYC).", "RPBE relaxation of a clean slab, 2 runs (84 atoms): 84 to 387 s each on 16 vCPUs (AMD EPYC).", "RPBE single point of a clean slab, with the search for lower states, in the DFT code (84 atoms): 395 s on 16 vCPUs (AMD EPYC).", "RPBE states of a free atom in the DFT code (1 atoms): 14 s on 8 vCPUs (AMD EPYC).", "RPBE points that settle a minimum, and its search for lower states, in the DFT code (85 atoms): 32 s on one H100.", "RPBE points that settle a saddle, and its search for lower states, in the DFT code, 3 runs (85 atoms): 40 to 78 s each on one H100."]}